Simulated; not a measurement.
{"series": "On the fivefold site of the (01-12) face of a trifluoride of corner-sharing octahedra, a metal atom takes 1 CH₃ in exchange for the surface's halide", "what_changes": "the compound", "about": "These values are gathered from the members' own records, and the series may have further members that aren't given here. A pair of members is compared in the methods that have both. The methods disagree on it if two put it in opposite orders, each by more than any stated margin, and it's otherwise too close to tell if one is within that margin. Signs are counted likewise. A percentage is null where the mean size is within the margin. Agreement between methods doesn't show that they're right.", "quantities": [{"quantity": "the energy to take up the last ligand from its acid, in eV", "methods_and_checks": ["A model of a step in thermal atomic layer etching. Materials and reagents are varied systematically, so this pair needn't be a known or workable etch. Each value is the energy of its equation's right side less the left, so a large positive one is a very unfavourable step. What isn't in square brackets is a gas. Each gas is the one written molecule, though some would condense or form dimers, as those of Al and Ga do strongly. Plane-wave PAW DFT, with no zero-point terms. Learned potentials proposed the structures, r²SCAN+rVV10 converged them, and any other method is a single point on those. RPBE has no dispersion term, so can put a state that dispersion binds, as it does a large adsorbed molecule, far too high. This sort missed our check against the temperatures at which chlorosilanes and TiCl₄ begin to etch fluoride powders, which tests only an order. Over 17 cases, the energy of an atom's whole removal from one flat face in r²SCAN+rVV10 put 28 of 38 like pairs (74%) in the measured order, where the mark was 75% and chance gives 50%. Those cases rest on seven slabs, and no other ligand or sort of surface was tested. With two or more ligands on the atom, one search alone can miss a far lower form. "], "members": [{"member": "AlF₃", "note": "[surface] + CH₄ → [Al with 1 CH₃] + HF. By a learned potential, the surface with 1 CH₃ on its Al atom and 1 F fewer is metastable by about 0.7 eV.", "r²SCAN+rVV10": 2.9, "HSE06-D3(BJ)": 2.76, "rev-vdW-DF2": 2.73, "RPBE": 2.83, "ωB97M-V": 2.79}, {"member": "CrF₃", "note": "[surface] + CH₄ → [Cr with 1 CH₃] + HF. HSE06-D3(BJ), RPBE and rev-vdW-DF2 are less sure here. Its own record lists a doubt.", "r²SCAN+rVV10": 2.06, "HSE06-D3(BJ)": 1.91, "rev-vdW-DF2": 1.83, "RPBE": 1.98}, {"member": "FeF₃", "note": "[surface] + CH₄ → [Fe with 1 CH₃] + HF. In the surface with 1 CH₃ on its Fe atom and 1 F fewer, the gap has all but closed in r²SCAN+rVV10, and the methods can differ much over that. HSE06-D3(BJ) is less sure here. Its own record lists a doubt.", "r²SCAN+rVV10": 1.48, "HSE06-D3(BJ)": 1.55, "rev-vdW-DF2": 1.04, "RPBE": 1.38}, {"member": "GaF₃", "note": "[surface] + CH₄ → [Ga with 1 CH₃] + HF. By a learned potential, the surface with 1 CH₃ on its Ga atom and 1 F fewer is metastable by about 0.9 eV.", "r²SCAN+rVV10": 1.58, "HSE06-D3(BJ)": 1.54, "rev-vdW-DF2": 1.39, "RPBE": 1.68, "ωB97M-V": 1.49}], "agreement": {"margin": 0.03, "all methods but RPBE": {"on_each_member's_sign": {"agree": 4, "disagree": 0}, "on_each_pair's_order": {"agree": 5, "disagree": 0, "too_close_to_tell": 1}}, "all methods": {"on_each_member's_sign": {"agree": 4, "disagree": 0}, "on_each_pair's_order": {"agree": 5, "disagree": 0, "too_close_to_tell": 1}}, "HSE06-D3(BJ) against r²SCAN+rVV10": {"on_each_member's_sign": {"agree": 4, "disagree": 0}, "on_each_pair's_order": {"agree": 5, "disagree": 0, "too_close_to_tell": 1}, "mean_difference": -0.065, "mean_absolute_difference_as_percent_of_the_mean_size": 5.0, "mean_absolute_difference_in_changes_between_members_as_percent_of_their_mean_size": 16.0}, "rev-vdW-DF2 against r²SCAN+rVV10": {"on_each_member's_sign": {"agree": 4, "disagree": 0}, "on_each_pair's_order": {"agree": 6, "disagree": 0}, "mean_difference": -0.258, "mean_absolute_difference_as_percent_of_the_mean_size": 12.8, "mean_absolute_difference_in_changes_between_members_as_percent_of_their_mean_size": 17.9}, "ωB97M-V against r²SCAN+rVV10": {"on_each_member's_sign": {"agree": 2, "disagree": 0}, "on_each_pair's_order": {"agree": 1, "disagree": 0}, "mean_difference": -0.1, "mean_absolute_difference_as_percent_of_the_mean_size": 4.5, "mean_absolute_difference_in_changes_between_members_as_percent_of_their_mean_size": 1.5}, "RPBE against r²SCAN+rVV10": {"on_each_member's_sign": {"agree": 4, "disagree": 0}, "on_each_pair's_order": {"agree": 6, "disagree": 0}, "mean_difference": -0.0375, "mean_absolute_difference_as_percent_of_the_mean_size": 4.4, "mean_absolute_difference_in_changes_between_members_as_percent_of_their_mean_size": 12.9}}}, {"quantity": "the energy for the atom to leave with its ligands, in eV", "methods_and_checks": ["A model of a step in thermal atomic layer etching. Materials and reagents are varied systematically, so this pair needn't be a known or workable etch. Each value is the energy of its equation's right side less the left, so a large positive one is a very unfavourable step. What isn't in square brackets is a gas. Each gas is the one written molecule, though some would condense or form dimers, as those of Al and Ga do strongly. Plane-wave PAW DFT, with no zero-point terms. Learned potentials proposed the structures, r²SCAN+rVV10 converged them, and any other method is a single point on those. RPBE has no dispersion term, so can put a state that dispersion binds, as it does a large adsorbed molecule, far too high. This sort missed our check against the temperatures at which chlorosilanes and TiCl₄ begin to etch fluoride powders, which tests only an order. Over 17 cases, the energy of an atom's whole removal from one flat face in r²SCAN+rVV10 put 28 of 38 like pairs (74%) in the measured order, where the mark was 75% and chance gives 50%. Those cases rest on seven slabs, and no other ligand or sort of surface was tested. With two or more ligands on the atom, one search alone can miss a far lower form. "], "members": [{"member": "AlF₃", "note": "[Al with 1 CH₃] → [vacancy] + AlF₂(CH₃). By a learned potential, the surface with 1 CH₃ on its Al atom and 1 F fewer is metastable by about 0.7 eV. In r²SCAN+rVV10 the vacancy can heal by 0.7 eV.", "r²SCAN+rVV10": 4.56, "HSE06-D3(BJ)": 4.1, "rev-vdW-DF2": 3.69, "RPBE": 2.03, "ωB97M-V": 4.36}, {"member": "CrF₃", "note": "[Cr with 1 CH₃] → [vacancy] + CrF₂(CH₃). In r²SCAN+rVV10 the vacancy can heal by 1.5 eV. HSE06-D3(BJ), RPBE and rev-vdW-DF2 are less sure here. Its own record lists a doubt. ", "r²SCAN+rVV10": 5.63, "HSE06-D3(BJ)": 5.34, "rev-vdW-DF2": 4.46, "RPBE": 2.62}, {"member": "FeF₃", "note": "[Fe with 1 CH₃] → [vacancy] + FeF₂(CH₃). In the surface with 1 CH₃ on its Fe atom and 1 F fewer, the gap has all but closed in r²SCAN+rVV10, and the methods can differ much over that. In r²SCAN+rVV10 the vacancy can heal by 0.5 eV. HSE06-D3(BJ) is less sure here. Its own record lists a doubt.", "r²SCAN+rVV10": 4.52, "HSE06-D3(BJ)": 3.97, "rev-vdW-DF2": 3.63, "RPBE": 2.05}, {"member": "GaF₃", "note": "[Ga with 1 CH₃] → [vacancy] + GaF₂(CH₃). By a learned potential, the surface with 1 CH₃ on its Ga atom and 1 F fewer is metastable by about 0.9 eV. In r²SCAN+rVV10 the vacancy can heal by 1.1 eV.", "r²SCAN+rVV10": 3.73, "HSE06-D3(BJ)": 3.14, "rev-vdW-DF2": 2.81, "RPBE": 1.1, "ωB97M-V": 3.54}], "agreement": {"margin": 0.03, "all methods but RPBE": {"on_each_member's_sign": {"agree": 4, "disagree": 0}, "on_each_pair's_order": {"agree": 6, "disagree": 0}}, "all methods": {"on_each_member's_sign": {"agree": 4, "disagree": 0}, "on_each_pair's_order": {"agree": 5, "disagree": 0, "too_close_to_tell": 1}}, "HSE06-D3(BJ) against r²SCAN+rVV10": {"on_each_member's_sign": {"agree": 4, "disagree": 0}, "on_each_pair's_order": {"agree": 6, "disagree": 0}, "mean_difference": -0.472, "mean_absolute_difference_as_percent_of_the_mean_size": 10.2, "mean_absolute_difference_in_changes_between_members_as_percent_of_their_mean_size": 17.2}, "rev-vdW-DF2 against r²SCAN+rVV10": {"on_each_member's_sign": {"agree": 4, "disagree": 0}, "on_each_pair's_order": {"agree": 6, "disagree": 0}, "mean_difference": -0.962, "mean_absolute_difference_as_percent_of_the_mean_size": 20.9, "mean_absolute_difference_in_changes_between_members_as_percent_of_their_mean_size": 16.2}, "ωB97M-V against r²SCAN+rVV10": {"on_each_member's_sign": {"agree": 2, "disagree": 0}, "on_each_pair's_order": {"agree": 1, "disagree": 0}, "mean_difference": -0.195, "mean_absolute_difference_as_percent_of_the_mean_size": 4.7, "mean_absolute_difference_in_changes_between_members_as_percent_of_their_mean_size": 1.2}, "RPBE against r²SCAN+rVV10": {"on_each_member's_sign": {"agree": 4, "disagree": 0}, "on_each_pair's_order": {"agree": 5, "disagree": 0, "too_close_to_tell": 1}, "mean_difference": -2.66, "mean_absolute_difference_as_percent_of_the_mean_size": 57.7, "mean_absolute_difference_in_changes_between_members_as_percent_of_their_mean_size": 30.0}}}, {"quantity": "the energy of the whole removal from this site, in eV", "methods_and_checks": ["A model of a step in thermal atomic layer etching. Materials and reagents are varied systematically, so this pair needn't be a known or workable etch. Each value is the energy of its equation's right side less the left, so a large positive one is a very unfavourable step. What isn't in square brackets is a gas. Each gas is the one written molecule, though some would condense or form dimers, as those of Al and Ga do strongly. Plane-wave PAW DFT, with no zero-point terms. Learned potentials proposed the structures, r²SCAN+rVV10 converged them, and any other method is a single point on those. RPBE has no dispersion term, so can put a state that dispersion binds, as it does a large adsorbed molecule, far too high. This sort missed our check against the temperatures at which chlorosilanes and TiCl₄ begin to etch fluoride powders, which tests only an order. Over 17 cases, the energy of an atom's whole removal from one flat face in r²SCAN+rVV10 put 28 of 38 like pairs (74%) in the measured order, where the mark was 75% and chance gives 50%. Those cases rest on seven slabs, and no other ligand or sort of surface was tested. With two or more ligands on the atom, one search alone can miss a far lower form. "], "members": [{"member": "AlF₃", "note": "[surface] + CH₄ → [vacancy] + AlF₂(CH₃) + HF. In r²SCAN+rVV10 the vacancy can heal by 0.7 eV.", "r²SCAN+rVV10": 7.46, "HSE06-D3(BJ)": 6.86, "rev-vdW-DF2": 6.43, "RPBE": 4.87, "ωB97M-V": 7.15}, {"member": "CrF₃", "note": "[surface] + CH₄ → [vacancy] + CrF₂(CH₃) + HF. In r²SCAN+rVV10 the vacancy can heal by 1.5 eV. HSE06-D3(BJ), RPBE and rev-vdW-DF2 are less sure here. Its own record lists a doubt. ", "r²SCAN+rVV10": 7.69, "HSE06-D3(BJ)": 7.25, "rev-vdW-DF2": 6.29, "RPBE": 4.61}, {"member": "FeF₃", "note": "[surface] + CH₄ → [vacancy] + FeF₂(CH₃) + HF. The Fe ion's spin changes, on which methods differ much. In r²SCAN+rVV10 the vacancy can heal by 0.5 eV. HSE06-D3(BJ) is less sure here. Its own record lists a doubt.", "r²SCAN+rVV10": 6.0, "HSE06-D3(BJ)": 5.52, "rev-vdW-DF2": 4.67, "RPBE": 3.44, "ωB97M-V": 6.02}, {"member": "GaF₃", "note": "[surface] + CH₄ → [vacancy] + GaF₂(CH₃) + HF. In r²SCAN+rVV10 the vacancy can heal by 1.1 eV.", "r²SCAN+rVV10": 5.31, "HSE06-D3(BJ)": 4.69, "rev-vdW-DF2": 4.2, "RPBE": 2.78, "ωB97M-V": 5.03}], "agreement": {"margin": 0.03, "all methods but RPBE": {"on_each_member's_sign": {"agree": 4, "disagree": 0}, "on_each_pair's_order": {"agree": 5, "disagree": 1}}, "all methods": {"on_each_member's_sign": {"agree": 4, "disagree": 0}, "on_each_pair's_order": {"agree": 5, "disagree": 1}}, "HSE06-D3(BJ) against r²SCAN+rVV10": {"on_each_member's_sign": {"agree": 4, "disagree": 0}, "on_each_pair's_order": {"agree": 6, "disagree": 0}, "mean_difference": -0.535, "mean_absolute_difference_as_percent_of_the_mean_size": 8.1, "mean_absolute_difference_in_changes_between_members_as_percent_of_their_mean_size": 7.7}, "rev-vdW-DF2 against r²SCAN+rVV10": {"on_each_member's_sign": {"agree": 4, "disagree": 0}, "on_each_pair's_order": {"agree": 5, "disagree": 1}, "mean_difference": -1.22, "mean_absolute_difference_as_percent_of_the_mean_size": 18.4, "mean_absolute_difference_in_changes_between_members_as_percent_of_their_mean_size": 15.5}, "ωB97M-V against r²SCAN+rVV10": {"on_each_member's_sign": {"agree": 3, "disagree": 0}, "on_each_pair's_order": {"agree": 3, "disagree": 0}, "mean_difference": -0.19, "mean_absolute_difference_as_percent_of_the_mean_size": 3.2, "mean_absolute_difference_in_changes_between_members_as_percent_of_their_mean_size": 15.3}, "RPBE against r²SCAN+rVV10": {"on_each_member's_sign": {"agree": 4, "disagree": 0}, "on_each_pair's_order": {"agree": 5, "disagree": 1}, "mean_difference": -2.69, "mean_absolute_difference_as_percent_of_the_mean_size": 40.7, "mean_absolute_difference_in_changes_between_members_as_percent_of_their_mean_size": 19.5}}}, {"quantity": "the energy of the whole removal from the bulk crystal, in eV", "methods_and_checks": ["A model of a step in thermal atomic layer etching. Materials and reagents are varied systematically, so this pair needn't be a known or workable etch. Each value is the energy of its equation's right side less the left, so a large positive one is a very unfavourable step. What isn't in square brackets is a gas. Each gas is the one written molecule, though some would condense or form dimers, as those of Al and Ga do strongly. Plane-wave PAW DFT, with no zero-point terms. Learned potentials proposed the structures, r²SCAN+rVV10 converged them, and any other method is a single point on those. RPBE has no dispersion term, so can put a state that dispersion binds, as it does a large adsorbed molecule, far too high. This sort missed our check against the temperatures at which chlorosilanes and TiCl₄ begin to etch fluoride powders, which tests only an order. Over 17 cases, the energy of an atom's whole removal from one flat face in r²SCAN+rVV10 put 28 of 38 like pairs (74%) in the measured order, where the mark was 75% and chance gives 50%. Those cases rest on seven slabs, and no other ligand or sort of surface was tested. With two or more ligands on the atom, one search alone can miss a far lower form. "], "members": [{"member": "AlF₃", "note": "[Al's share of the crystal] + CH₄ → AlF₂(CH₃) + HF.", "r²SCAN+rVV10": 5.2, "HSE06-D3(BJ)": 4.77, "rev-vdW-DF2": 4.5, "RPBE": 3.44, "ωB97M-V": 4.95}, {"member": "CrF₃", "note": "[Cr's share of the crystal] + CH₄ → CrF₂(CH₃) + HF. Its own record lists a doubt.", "r²SCAN+rVV10": 5.2, "HSE06-D3(BJ)": 4.75, "rev-vdW-DF2": 4.19, "RPBE": 3.08, "ωB97M-V": 5.12}, {"member": "FeF₃", "note": "[Fe's share of the crystal] + CH₄ → FeF₂(CH₃) + HF. The Fe ion's spin changes, on which methods differ much. Its own record lists a doubt.", "r²SCAN+rVV10": 4.07, "HSE06-D3(BJ)": 3.75, "rev-vdW-DF2": 3.03, "RPBE": 2.14, "ωB97M-V": 4.07}, {"member": "GaF₃", "note": "[Ga's share of the crystal] + CH₄ → GaF₂(CH₃) + HF.", "r²SCAN+rVV10": 3.48, "HSE06-D3(BJ)": 2.98, "rev-vdW-DF2": 2.68, "RPBE": 1.63, "ωB97M-V": 3.23}], "agreement": {"margin": 0.03, "all methods but RPBE": {"on_each_member's_sign": {"agree": 4, "disagree": 0}, "on_each_pair's_order": {"agree": 5, "disagree": 1}}, "all methods": {"on_each_member's_sign": {"agree": 4, "disagree": 0}, "on_each_pair's_order": {"agree": 5, "disagree": 1}}, "HSE06-D3(BJ) against r²SCAN+rVV10": {"on_each_member's_sign": {"agree": 4, "disagree": 0}, "on_each_pair's_order": {"agree": 5, "disagree": 0, "too_close_to_tell": 1}, "mean_difference": -0.425, "mean_absolute_difference_as_percent_of_the_mean_size": 9.5, "mean_absolute_difference_in_changes_between_members_as_percent_of_their_mean_size": 8.9}, "rev-vdW-DF2 against r²SCAN+rVV10": {"on_each_member's_sign": {"agree": 4, "disagree": 0}, "on_each_pair's_order": {"agree": 5, "disagree": 0, "too_close_to_tell": 1}, "mean_difference": -0.888, "mean_absolute_difference_as_percent_of_the_mean_size": 19.8, "mean_absolute_difference_in_changes_between_members_as_percent_of_their_mean_size": 19.6}, "ωB97M-V against r²SCAN+rVV10": {"on_each_member's_sign": {"agree": 4, "disagree": 0}, "on_each_pair's_order": {"agree": 5, "disagree": 0, "too_close_to_tell": 1}, "mean_difference": -0.145, "mean_absolute_difference_as_percent_of_the_mean_size": 3.2, "mean_absolute_difference_in_changes_between_members_as_percent_of_their_mean_size": 14.6}, "RPBE against r²SCAN+rVV10": {"on_each_member's_sign": {"agree": 4, "disagree": 0}, "on_each_pair's_order": {"agree": 5, "disagree": 0, "too_close_to_tell": 1}, "mean_difference": -1.92, "mean_absolute_difference_as_percent_of_the_mean_size": 42.7, "mean_absolute_difference_in_changes_between_members_as_percent_of_their_mean_size": 18.4}}}, {"quantity": "the energy to take up the last ligand from another reagent, in eV", "methods_and_checks": ["A model of a step in thermal atomic layer etching. Materials and reagents are varied systematically, so this pair needn't be a known or workable etch. Each value is the energy of its equation's right side less the left, so a large positive one is a very unfavourable step. What isn't in square brackets is a gas. Each gas is the one written molecule, though some would condense or form dimers, as those of Al and Ga do strongly. Plane-wave PAW DFT, with no zero-point terms. Learned potentials proposed the structures, r²SCAN+rVV10 converged them, and any other method is a single point on those. RPBE has no dispersion term, so can put a state that dispersion binds, as it does a large adsorbed molecule, far too high. This sort missed our check against the temperatures at which chlorosilanes and TiCl₄ begin to etch fluoride powders, which tests only an order. Over 17 cases, the energy of an atom's whole removal from one flat face in r²SCAN+rVV10 put 28 of 38 like pairs (74%) in the measured order, where the mark was 75% and chance gives 50%. Those cases rest on seven slabs, and no other ligand or sort of surface was tested. With two or more ligands on the atom, one search alone can miss a far lower form. "], "members": [{"member": "AlF₃", "note": "[surface] + Al(CH₃)₃ → [Al with 1 CH₃] + AlF(CH₃)₂. By a learned potential, the surface with 1 CH₃ on its Al atom and 1 F fewer is metastable by about 0.7 eV.", "r²SCAN+rVV10": 0.73, "HSE06-D3(BJ)": 0.72, "rev-vdW-DF2": 0.63, "RPBE": 0.77, "ωB97M-V": 0.68}, {"member": "CrF₃", "note": "[surface] + Al(CH₃)₃ → [Cr with 1 CH₃] + AlF(CH₃)₂. HSE06-D3(BJ), RPBE and rev-vdW-DF2 are less sure here. Its own record lists a doubt.", "r²SCAN+rVV10": -0.11, "HSE06-D3(BJ)": -0.13, "rev-vdW-DF2": -0.27, "RPBE": -0.08}, {"member": "FeF₃", "note": "[surface] + Al(CH₃)₃ → [Fe with 1 CH₃] + AlF(CH₃)₂. In the surface with 1 CH₃ on its Fe atom and 1 F fewer, the gap has all but closed in r²SCAN+rVV10, and the methods can differ much over that. HSE06-D3(BJ) is less sure here. Its own record lists a doubt.", "r²SCAN+rVV10": -0.69, "HSE06-D3(BJ)": -0.49, "rev-vdW-DF2": -1.06, "RPBE": -0.68}, {"member": "GaF₃", "note": "[surface] + Al(CH₃)₃ → [Ga with 1 CH₃] + AlF(CH₃)₂. By a learned potential, the surface with 1 CH₃ on its Ga atom and 1 F fewer is metastable by about 0.9 eV.", "r²SCAN+rVV10": -0.59, "HSE06-D3(BJ)": -0.5, "rev-vdW-DF2": -0.71, "RPBE": -0.38, "ωB97M-V": -0.63}], "agreement": {"margin": 0.03, "all methods but RPBE": {"on_each_member's_sign": {"agree": 4, "disagree": 0}, "on_each_pair's_order": {"agree": 5, "disagree": 0, "too_close_to_tell": 1}}, "all methods": {"on_each_member's_sign": {"agree": 4, "disagree": 0}, "on_each_pair's_order": {"agree": 5, "disagree": 0, "too_close_to_tell": 1}}, "HSE06-D3(BJ) against r²SCAN+rVV10": {"on_each_member's_sign": {"agree": 4, "disagree": 0}, "on_each_pair's_order": {"agree": 5, "disagree": 0, "too_close_to_tell": 1}, "mean_difference": 0.065, "mean_absolute_difference_as_percent_of_the_mean_size": 15.1, "mean_absolute_difference_in_changes_between_members_as_percent_of_their_mean_size": 16.0}, "rev-vdW-DF2 against r²SCAN+rVV10": {"on_each_member's_sign": {"agree": 4, "disagree": 0}, "on_each_pair's_order": {"agree": 6, "disagree": 0}, "mean_difference": -0.188, "mean_absolute_difference_as_percent_of_the_mean_size": 35.4, "mean_absolute_difference_in_changes_between_members_as_percent_of_their_mean_size": 17.9}, "ωB97M-V against r²SCAN+rVV10": {"on_each_member's_sign": {"agree": 2, "disagree": 0}, "on_each_pair's_order": {"agree": 1, "disagree": 0}, "mean_difference": -0.045, "mean_absolute_difference_as_percent_of_the_mean_size": 6.8, "mean_absolute_difference_in_changes_between_members_as_percent_of_their_mean_size": 0.8}, "RPBE against r²SCAN+rVV10": {"on_each_member's_sign": {"agree": 4, "disagree": 0}, "on_each_pair's_order": {"agree": 6, "disagree": 0}, "mean_difference": 0.0725, "mean_absolute_difference_as_percent_of_the_mean_size": 13.7, "mean_absolute_difference_in_changes_between_members_as_percent_of_their_mean_size": 12.9}}}, {"quantity": "the energy of the whole removal from this site by that reagent, in eV", "methods_and_checks": ["A model of a step in thermal atomic layer etching. Materials and reagents are varied systematically, so this pair needn't be a known or workable etch. Each value is the energy of its equation's right side less the left, so a large positive one is a very unfavourable step. What isn't in square brackets is a gas. Each gas is the one written molecule, though some would condense or form dimers, as those of Al and Ga do strongly. Plane-wave PAW DFT, with no zero-point terms. Learned potentials proposed the structures, r²SCAN+rVV10 converged them, and any other method is a single point on those. RPBE has no dispersion term, so can put a state that dispersion binds, as it does a large adsorbed molecule, far too high. This sort missed our check against the temperatures at which chlorosilanes and TiCl₄ begin to etch fluoride powders, which tests only an order. Over 17 cases, the energy of an atom's whole removal from one flat face in r²SCAN+rVV10 put 28 of 38 like pairs (74%) in the measured order, where the mark was 75% and chance gives 50%. Those cases rest on seven slabs, and no other ligand or sort of surface was tested. With two or more ligands on the atom, one search alone can miss a far lower form. "], "members": [{"member": "AlF₃", "note": "[surface] + Al(CH₃)₃ → [vacancy] + AlF₂(CH₃) + AlF(CH₃)₂. In r²SCAN+rVV10 the vacancy can heal by 0.7 eV.", "r²SCAN+rVV10": 5.29, "HSE06-D3(BJ)": 4.82, "rev-vdW-DF2": 4.32, "RPBE": 2.81, "ωB97M-V": 5.04}, {"member": "CrF₃", "note": "[surface] + Al(CH₃)₃ → [vacancy] + CrF₂(CH₃) + AlF(CH₃)₂. In r²SCAN+rVV10 the vacancy can heal by 1.5 eV. HSE06-D3(BJ), RPBE and rev-vdW-DF2 are less sure here. Its own record lists a doubt. ", "r²SCAN+rVV10": 5.52, "HSE06-D3(BJ)": 5.22, "rev-vdW-DF2": 4.19, "RPBE": 2.55}, {"member": "FeF₃", "note": "[surface] + Al(CH₃)₃ → [vacancy] + FeF₂(CH₃) + AlF(CH₃)₂. The Fe ion's spin changes, on which methods differ much. In r²SCAN+rVV10 the vacancy can heal by 0.5 eV. HSE06-D3(BJ) is less sure here. Its own record lists a doubt.", "r²SCAN+rVV10": 3.83, "HSE06-D3(BJ)": 3.48, "rev-vdW-DF2": 2.57, "RPBE": 1.37, "ωB97M-V": 3.9}, {"member": "GaF₃", "note": "[surface] + Al(CH₃)₃ → [vacancy] + GaF₂(CH₃) + AlF(CH₃)₂. In r²SCAN+rVV10 the vacancy can heal by 1.1 eV.", "r²SCAN+rVV10": 3.14, "HSE06-D3(BJ)": 2.65, "rev-vdW-DF2": 2.1, "RPBE": 0.72, "ωB97M-V": 2.91}], "agreement": {"margin": 0.03, "all methods but RPBE": {"on_each_member's_sign": {"agree": 4, "disagree": 0}, "on_each_pair's_order": {"agree": 5, "disagree": 1}}, "all methods": {"on_each_member's_sign": {"agree": 4, "disagree": 0}, "on_each_pair's_order": {"agree": 5, "disagree": 1}}, "HSE06-D3(BJ) against r²SCAN+rVV10": {"on_each_member's_sign": {"agree": 4, "disagree": 0}, "on_each_pair's_order": {"agree": 6, "disagree": 0}, "mean_difference": -0.402, "mean_absolute_difference_as_percent_of_the_mean_size": 9.1, "mean_absolute_difference_in_changes_between_members_as_percent_of_their_mean_size": 8.0}, "rev-vdW-DF2 against r²SCAN+rVV10": {"on_each_member's_sign": {"agree": 4, "disagree": 0}, "on_each_pair's_order": {"agree": 5, "disagree": 1}, "mean_difference": -1.15, "mean_absolute_difference_as_percent_of_the_mean_size": 25.9, "mean_absolute_difference_in_changes_between_members_as_percent_of_their_mean_size": 15.1}, "ωB97M-V against r²SCAN+rVV10": {"on_each_member's_sign": {"agree": 3, "disagree": 0}, "on_each_pair's_order": {"agree": 3, "disagree": 0}, "mean_difference": -0.137, "mean_absolute_difference_as_percent_of_the_mean_size": 4.5, "mean_absolute_difference_in_changes_between_members_as_percent_of_their_mean_size": 14.9}, "RPBE against r²SCAN+rVV10": {"on_each_member's_sign": {"agree": 4, "disagree": 0}, "on_each_pair's_order": {"agree": 5, "disagree": 1}, "mean_difference": -2.58, "mean_absolute_difference_as_percent_of_the_mean_size": 58.1, "mean_absolute_difference_in_changes_between_members_as_percent_of_their_mean_size": 19.4}}}]}